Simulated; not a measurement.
{"formula": "MgS", "space_group": "Fm-3m", "property": "point defect", "of": {"defect": "S vacancy"}, "method": {"name": "DD-RSH-CAM supercell at one k-point, with the atoms held where r²SCAN left them after a search in PBEsol, and corrected for its size", "program": "VASP 6.6.1, with our DFT code for the band gap and the permittivities, and pydefect 0.10.1 for the correction", "known_error": "Seven anion vacancies' levels were 0.2 eV from measured ones on average."}, "notes": ["Charges from +2 to 0 were calculated, in a supercell of 54 atoms whose images lie 11.0 Å apart. There, at one mean-value k-point, away from Γ, VASP relaxed seven defect structures with PBEsol, and then, with r²SCAN, the best at each charge that the defect held. A relaxation stops, often at its first step in the second functional, once it is predicted to gain under 4 meV more in the first or 8 meV in the second, and that gain is counted. One that runs out of steps may have up to 50 meV left. The size correction (after Kumagai and Oba) uses a static permittivity of 14.5.", "The remaining notes are on the crystal's structure and ground state.", "The gap in r²SCAN is typically 20 to 30% too narrow, by our tests."], "caution": "Some of these results are doubtful; see the notes after them.", "structure": {"cell": {"a": 5.204}, "sites": [["Mg", "4a", 0, 0, 0], ["S", "4b", 0.5, 0.5, 0.5]], "relaxed_in": "r²SCAN", "starting_structure": "a measured one from the Crystallography Open Database"}, "values": {"host_band_gap_eV": 4.45, "stable_charges": [2, 1, 0], "further_charges_may_be_stable": true, "transition_levels": [{"charges": "+2/+1", "above_valence_band_eV": 2.5, "below_conduction_band_eV": 1.96}, {"charges": "+1/0", "above_valence_band_eV": 2.95, "below_conduction_band_eV": 1.5}]}, "ground_state": {"method": "r²SCAN", "program": "our DFT code", "energy_above_hull_meV_per_atom": 0, "magnetic_order": "none"}, "notes_on_the_results": {"notes": ["VASP then ran DD-RSH-CAM on three of the defect's structures and on the perfect cell, with the atoms held. Those are the states that were stable in r²SCAN or might become so, and the hybrid hasn't tested any other charge. The valence-band top is the perfect cell's highest level, moved by r²SCAN's step from its k-point to the true top, and the gap of 4.5 eV is DD-RSH-CAM's by our DFT code. DD-RSH-CAM's share of exact exchange falls from 100% at short range to 20% at long range, which is the inverse of the crystal's electronic permittivity, and is half way between at 0.4 Å.", "As the Fermi level rises through the gap, the defect's charge goes from +2 to +1, then 0. (+2/+1) lies 2.50 eV above the valence-band top and 1.96 eV below the conduction-band bottom. (+1/0) lies 2.95 eV above the valence-band top and 1.50 eV below the conduction-band bottom. No negative state was found to be stable in the gap.", "Counting from the valence-band top, the study from r²SCAN's energies, in HSE06's gap of 3.8 eV, has (+2/+1) at 2.09 eV; (+1/0) at 2.63 eV. That puts (+2/+1) 1.71 eV and (+1/0) 1.18 eV below HSE06's conduction-band bottom.", "At a charge of +2, its 6 nearest Mg (at first 2.60 Å away) move about 0.25 Å outwards. At a charge of +1, with one unpaired electron, its 6 nearest Mg (at first 2.60 Å away) move about 0.1 Å outwards. At a charge of 0, its 6 nearest Mg (at first 2.60 Å away) move about 0.05 Å inwards.", "No run was made at a negative charge, since the search stops where PBEsol shows no level of the defect's own for more electrons, so such a state isn't ruled out.", "The remaining notes are on the crystal's structure and ground state.", "Learned potentials relaxed some other structures of this formula and put them higher, and DFT didn't calculate them, so one may still be lower."]}, "run_times": {"this_property": ["Our DFT code, r²SCAN DFPT permittivity and Born charges with their ground state (2 atoms, 6×6×6 k-mesh, 6×6×6 k-mesh for the density and further k-points of its own for the field's response): 4 s on 4 vCPUs (Intel Xeon).", "Our DFT code, RPA@r²SCAN dielectric matrix at one q-point with its ground state (2 atoms, 16 k-points, 316 empty bands, 150 eV screening cutoff): 4 s on 4 vCPUs (Intel Xeon).", "Our DFT code, DD-RSH-CAM single point (2 atoms, 5×5×5 k-mesh): 1 s on 16 vCPUs (Intel Xeon 6975P-C).", "Our DFT code, DD-RSH-CAM's screened stand-in single point with band energies (2 atoms, 5×5×5 k-mesh, bands at 3 k-points): 4 s on 16 vCPUs (AMD EPYC 7R43).", "Our DFT code, r²SCAN single point (2 atoms, 6×6×6 k-mesh): 3 s on 4 vCPUs (Intel Xeon).", "Our DFT code, HSE06 single point with band energies (2 atoms, 5×5×5 k-mesh, bands at 3 k-points): 2 s on 16 vCPUs (AMD EPYC 9R45).", "Our DFT code, r²SCAN single point with band energies (2 atoms, 8×8×8 k-mesh, bands at 4 k-points): 6 s on 4 vCPUs (Intel Xeon).", "Our DFT code, r²SCAN DFPT Γ-point phonons, permittivity and Born charges with their ground state (2 atoms, 6×6×6 k-mesh, 6×6×6 k-mesh for the density and further k-points of its own for the field's response): 13 s on 4 vCPUs (Intel Xeon).", "pydefect, finite-size charge corrections, 8 runs: 2 to 3 s each on 4 vCPUs, summing to 19 s.", "Its runs, timed or not, include those on the perfect crystal, and the semilocal search for the defect's structures."]}}